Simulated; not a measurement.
{"formula": "SbSI", "space_group": "Pnma", "property": "the gap in a hybrid that is tuned to an exact condition in this crystal", "method": {"name": "an optimally tuned hybrid, starting from the crystal as relaxed in r²SCAN+rVV10", "program": "Our DFT code; Quantum ESPRESSO 7.5 and the patched development version 8.0dev_s227 for the tuning; Wannier90 4.0.3", "run_in": "an optimally tuned hybrid with spin–orbit coupling", "in_general": "It is a PBE-based variant of Wing et al.'s hybrid (arXiv:2012.03278). Exact exchange has a share 1/ε∞ at long range. At short range it is tuned until removing an electron from a valence Wannier function costs its level's depth. Elements beyond Ni bring spin–orbit coupling. On 16 simple solids' measured cells, ours missed measured gaps by 0.13 eV on average, 0.4 at worst, allowing for omitted zero-point motion. Quantum ESPRESSO gives the energies, Wannier90 the function, pydefect the images' term and our DFT code the bands. Our own scripts find the share and the function's level and spread, and take spin–orbit coupling and off-mesh edges from a simpler hybrid.", "caveats": ["With r²SCAN's permittivity in place of a hybrid's, this version's gaps lay 0.1 eV under the published method's on average in 16 solids, and 0.3 eV under at most."]}, "notes": ["The crystal as relaxed in r²SCAN+rVV10 was calculated, with no atom moved, in a hybrid based on PBE whose share of exact exchange changes smoothly with the distance between electrons, from one value to another, and is half-way at 1.3 Å. That distance, set by a range parameter of 0.2 per bohr, is held fixed. Quantum ESPRESSO and Wannier90 tuned the share, and our DFT code gave the bands."], "caution": "Some of these results are doubtful; see the notes after them.", "values": {"band_gap_by_the_optimally_tuned_hybrid_in_eV": 2.28, "excess_of_the_least_direct_gap_over_the_band_gap_by_the_optimally_tuned_hybrid_in_eV": 0.16, "tuned_share_of_exact_exchange_at_short_range_in_%": 33.1, "spread_of_the_Wannier_function_that_it's_tuned_on_in_Å²": 2.85}, "structure": {"cell": {"a": 8.633, "b": 4.087, "c": 10.227}, "sites": [["Sb", "4c", 0.1176, 0.25, 0.1238], ["S", "4c", 0.346, 0.25, 0.4548], ["I", "4c", 0.0088, 0.25, 0.6731]], "relaxed_in": "r²SCAN+rVV10", "starting_structure": "a measured one from the Crystallography Open Database"}, "notes_on_the_results": {"notes": ["At long range the share is 11.0%, the inverse of the electronic permittivity, which by perturbation theory in r²SCAN is 9.06, the mean of the principal values 6.39, 8.68 and 12.11. One share is a rough description of screening that differs so much by direction.", "The share at short range was tuned on a Wannier function of the topmost isolated valence bands (6 per formula unit). Of the functions nearest to I, which make up 61% of the levels near the valence top, it had the highest mean level in a first trial. Its centre is at I, and its spread is 2.85 Å². The functions nearest to S make up 39%, and tuning on one of them could move the gap by a few tenths of an eV or more.", "In exact theory, taking an electron out of the highest filled level costs just that level's depth. A solid's bands are too spread out to show whether a hybrid obeys this, so it is asked of the function. In a cell of 36 atoms, with 0.23 eV added for the hole's periodic images, taking the electron out cost 0.16 eV more than the depth at a share of 24%, and within 0.01 eV of the depth at a share of 33%. A straight line through those gives the tuned share, 33.1%. An error of a tenth in the images' term would move that by 1.3 points.", "Band gap in the tuned hybrid, with spin–orbit coupling: 2.28 eV, indirect, from a point near k = (0, 0.2, 0) to a point near k = (0.3, 0, 0.43). The least direct gap is 2.44 eV, at a point near k = (0.3, 0, 0.43). Without the coupling the band gap is 2.52 eV. The change that the coupling makes was found on a coarser k-mesh. Here k is in the reciprocal axes of the conventional cell."]}, "run_times": {"this_calculation": ["Our DFT code, r²SCAN DFPT permittivity and Born charges with their ground state (12 atoms, 40 k-points, 672-point k-mesh for the field's response in a reduced basis): 4.6 min on 16 vCPUs (AMD EPYC).", "pydefect, image-charge correction: 1 s on 4 vCPUs (AMD EPYC).", "Our DFT code, PBE-based global hybrid single point with band energies, 2 runs (12 atoms): 88 s (32 k-points, bands at 7 k-points) and 91 s (12 k-points, bands at 9 k-points) on 16 vCPUs (AMD EPYC).", "Our DFT code, range-separated hybrid single point, 2 runs (12 atoms): 26 s (12 k-points) and 42 s (32 k-points) on 16 vCPUs (AMD EPYC).", "Our DFT code, r²SCAN+SOC single point with band energies (12 atoms, 16 k-points, with a search for the band edges over many further k-points): 18 min on 16 vCPUs (AMD EPYC).", "Our DFT code, PBE-based global hybrid+SOC single point with band energies (12 atoms, 12 k-points, bands at 5 k-points): 4.3 min on 32 vCPUs (AMD EPYC)."]}}